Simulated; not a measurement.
{"formula": "Ba3CrS5", "space_group": "P6_3/mcm", "property": "magnetocrystalline anisotropy and orbital moments", "method": {"name": "r²SCAN with spin–orbit coupling, in the projected form, by second variation, summed by tetrahedra", "program": "dft", "known_error": "On 20 ferromagnetic metals in our tests, given their measured structures and orders, it had the measured easy direction for 16 and the anisotropy constant within a factor of two for 10, but another order can reverse its sign. r²SCAN has no unique form for spins that can tilt. On 60 random magnets with small cells, in the DFT code but with smearing, older PAW data and coarser k-meshes, the spin–orbit part in its multicollinear form, which we trust less, differed from the projected form's by a median of 21%, and had the other sign for 6. In the projected form, second variation came within 10% of self-consistent runs for 56 of the 58 of those that had both."}, "notes": ["The anisotropy is for 0 K, and includes the dipolar energy. We haven't tested the orbital moments against measurements.", "The remaining notes are on the crystal's structure and ground state.", "Without a U, r²SCAN can turn an insulating sulfide or selenide with moments into a metal, as r²SCAN did GaV₄S₈ in our tests, though most such metals had no gap in HSE06 either.", "r²SCAN can give a metal moments that are too large, or that the real one lacks, and can choose the wrong order."], "values": {"anisotropy_constant_MJ_per_m3": -0.039, "anisotropy_energy_meV_per_magnetic_atom": -0.054, "easy_plane_at_right_angles_to": "c", "direction_is_clear_of_the_k_point_error": true, "orbital_moments_μB": {"spins along c": {"Cr": -0.015}, "spins along [1 −1 0]": {"Cr": -0.016}}}, "structure": {"cell": {"a": 9.222, "c": 6.099}, "sites": [["Ba", "6g", 0.3813, 0, 0.25], ["Cr", "2b", 0, 0, 0], ["S", "4d", "1/3", "2/3", 0], ["S", "6g", 0.7899, 0, 0.25]], "relaxed_in": "r²SCAN", "starting_structure": "a measured one from the Crystallography Open Database"}, "ground_state": {"method": "r²SCAN", "program": "dft", "energy_above_hull_meV_per_atom": 73, "magnetic_order": "ferrimagnetic"}, "notes_on_the_results": {"notes": ["In the calculated order, spins are opposed in all of the Cr–Cr pairs at 3.05 Å. The real crystal's pattern can be another.", "Spin–orbit coupling is added to the collinear state by second variation. In r²SCAN the spin moments within atomic spheres are Cr ±2.71 μB.", "The spins lie in the plane at right angles to c. Along c they cost 0.054 meV per magnetic atom more, so K = −0.0387 MJ/m³.", "In meV per magnetic atom, the energy along [1 −1 0] less that along c is made of −0.012 from spin–orbit coupling in second variation with smearing, +0.000 from removing the smearing and −0.042 from the dipolar fields between the atoms (without a sample's shape). Half the change in each element's spin–orbit energy is Ba −0.004, Cr −0.007, S −0.001. That splits what two elements cause together equally between them, and would add up to the first part if second order were exact.", "Orbital moments are means over a site's atoms, projected on orthogonalised (Löwdin) atomic orbitals, in second variation, and positive where parallel to the atom's spin.", "The dipolar part is summed over the spin density of the run without spin–orbit coupling. It leaves out each atom's field on itself, taking an atom to be all the points that lie nearest to it. With touching spheres as the atoms, it would be −0.044 meV per magnetic atom, in place of −0.042.", "In its projected form, r²SCAN sees the spin density only along the direction that is being tested, so a tilt of the spins away from that direction has no exchange field.", "The moments in this calculation differ from the ground state's by up to 0.11 μB, so it may be in another electronic state, with another anisotropy.", "The finest k-mesh has 768 points. The directions' energies are summed on it by tetrahedra, which have no smearing but converge more slowly with the k-mesh. The density, the spin and orbital moments and the elements' shares have a Gaussian smearing of 0.1 eV. The PAW data and the cutoff, of 528 eV, are the defaults of the DFT code.", "The remaining notes are on the crystal's structure and ground state.", "The crystal's relaxation began in space group P6_3cm with 18 atoms in the primitive cell, and ended within 0.03 Å of the higher symmetry of space group P6_3/mcm."]}, "run_times": {"this_property": ["r²SCAN single point (18 atoms, 96 k-points, spin-polarised): 93 s on 4 vCPUs (Intel Xeon).", "NumPy and SciPy, dipolar sum over the spin density: 38 s on 4 vCPUs (Intel Xeon).", "r²SCAN single point with force-theorem magnetic anisotropy, continued from the converged state (18 atoms, 96 k-points, 768-point k-mesh for the non-self-consistent bands, spin-polarised): 15 min on 4 vCPUs (Intel Xeon).", "Together these used 70 vCPU-minutes."]}}